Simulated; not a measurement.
{"formula": "Y2Ni4ZnSi3", "space_group": "P-4m2", "property": "plasma frequency and Fermi velocity", "method": {"name": "r²SCAN", "program": "The DFT code and BoltzTraP2 26.3.1", "known_error": "In our tests on 28 metals, its plasma frequencies missed the measured ones by 13% in the median and were mostly too high, most of all in the magnets Fe and FeSn, at 1.7 and 2.6 times the measured."}, "notes": ["BoltzTraP2 interpolated the bands from 2256 irreducible k-points. The sums over the Fermi surface are at 300 K, without spin–orbit coupling. The plasma frequency is Drude's, unscreened. All electrons are taken to have one mean free path λ, which isn't calculated. Correlations that make electrons heavier are left out."], "values": {"plasma_frequency_eV": 4.44, "rms_fermi_velocity_1e5_m_per_s": 4.5, "resistivity_times_mean_free_path_1e-16_ohm_m2": 11.7, "lowest_plasma_frequency_eV": 3.67, "highest_plasma_frequency_eV": 4.78, "resistivity_times_mean_free_path_along_best_axis_1e-16_ohm_m2": 9.93, "resistivity_times_mean_free_path_along_worst_axis_1e-16_ohm_m2": 18.1}, "structure": {"cell": {"a": 3.971, "c": 9.471}, "sites": [["Y", "2g", 0, 0.5, 0.2484], ["Ni", "1a", 0, 0, 0], ["Ni", "1b", 0.5, 0.5, 0], ["Ni", "2g", 0, 0.5, 0.6338], ["Zn", "1c", 0.5, 0.5, 0.5], ["Si", "1d", 0, 0, 0.5], ["Si", "2g", 0, 0.5, 0.8731]], "relaxed_in": "r²SCAN", "starting_structure": "a calculated one from the Alexandria database"}, "ground_state": {"method": "r²SCAN", "program": "dft", "energy_above_hull_meV_per_atom": 0, "magnetic_order": "none"}, "notes_on_the_results": {"notes": ["The plasma frequency is 4.78 eV in the ab plane and 3.67 along c, with a root mean square of 4.44. On their own k-mesh, these sums have 0.56 states per eV and atom at the Fermi level.", "The resistivity times λ is 9.93 × 10⁻¹⁶ Ω m² in the ab plane and 18.1 along c, with a harmonic mean of 11.7."]}, "run_times": {"this_property": ["r²SCAN single point with band energies (10 atoms, 294 k-points, bands at 60 k-points): 23 s on 4 vCPUs (AMD EPYC).", "r²SCAN single point with band energies, 9 runs (10 atoms, 294 k-points): from 11 s (bands at 140 k-points) to 26 s (bands at 858 k-points) on 16 vCPUs (AMD EPYC), summing to 3.1 min.", "BoltzTraP2, band interpolation and Boltzmann transport, 5 runs (10 atoms, 8 bands): from 3 s (60 irreducible k-points) to 43 s (2,256 irreducible k-points) on 4 vCPUs (AMD EPYC), summing to 63 s.", "Together these used 56 vCPU-minutes."]}}